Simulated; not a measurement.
{"formula": "Co4SnSb12", "space_group": "Im-3", "property": "shifts of the vibrations at Γ with pressure", "method": {"name": "harmonic modes at Γ, from force constants by perturbation theory in r²SCAN, in cells with 2% less and more volume, with the shape and atoms relaxed", "program": "The DFT code, with our own scripts for the modes and their slopes", "known_error": "In our only test on a metal, Sb, the slope was nearly twice the measured one, while in 14 insulators without moments, half of 62 measured slopes, all under 10 cm⁻¹ per GPa, were met within 0.4."}, "notes": ["A Grüneisen parameter is −d ln ν/d ln V, and a slope is that times the frequency over the bulk modulus, both at zero pressure and 0 K.", "Under 50 cm⁻¹ neither a Grüneisen parameter nor a slope counts as a value, since a small error in the forces can change them much.", "In our tests, two codes' Grüneisen parameters differed by up to 0.15 for lines above 170 cm⁻¹, and mostly by up to 0.4 for those from 90 to 150, and none under 90 was compared. For a line near 90 cm⁻¹ that pressure softens fast, they were −5.9 and −4.4.", "In our tests on 20 non-magnetic metals in r²SCAN, 1.5 times the k-points along each axis changed the highest line's Grüneisen parameter by 3% or less in 18, and by 10 and 14% in the other two.", "The k-points can move a metal's low modes far: in our tests a denser mesh raised one by half in one metal, and made a large imaginary one real in another.", "The values leave out spin–orbit coupling.", "The remaining notes are on the crystal's structure and ground state.", "r²SCAN puts the magnetic metals Cr, Fe and Co too low in energy beside many of their compounds, so one that has been made can seem unstable, most of all where that element is among its competing phases. r²SCAN puts grey tin, the reference for Sn, about 0.1 eV per atom too far below white tin, the metal (against the real difference in Mehl et al., arXiv:2010.07168). So a metal's formation energy can be about 0.1 eV too high for each Sn atom, as our fit to measured intermetallics also finds, with a wide scatter. That changes its energy above the hull only where elemental Sn is a competing phase."], "caution": "Some of these results are doubtful; see the notes after them.", "structure": {"cell": {"a": 9.137}, "sites": [["Co", "8c", 0.25, 0.25, 0.25], ["Sn", "2a", 0, 0, 0], ["Sb", "24g", 0, 0.1583, 0.3324]], "relaxed_in": "r²SCAN", "starting_structure": "a calculated one from the Materials Project"}, "values": {"highest_mode_slope_cm-1_per_GPa": 5.3, "highest_mode_gruneisen_parameter": 1.93, "least_gruneisen_parameter_of_modes_from_50_cm-1": 0.5, "modes": [{"frequency_cm-1": 34, "symmetry": "Tu", "allowed_in": "infrared", "gruneisen_parameter": null, "slope_cm-1_per_GPa": null, "kinetic_energy_and_motion": "Sn 69%, Sb 29%"}, {"frequency_cm-1": 75, "symmetry": "Tg", "allowed_in": "Raman", "gruneisen_parameter": 0.6, "slope_cm-1_per_GPa": 0.5, "kinetic_energy_and_motion": "Sb 100%"}, {"frequency_cm-1": 77, "symmetry": "Tu", "allowed_in": "infrared", "gruneisen_parameter": 2.1, "slope_cm-1_per_GPa": 1.8, "kinetic_energy_and_motion": "Sb 79%, Sn 20%"}, {"frequency_cm-1": 104, "symmetry": "Tg", "allowed_in": "Raman", "gruneisen_parameter": 1.2, "slope_cm-1_per_GPa": 1.3, "kinetic_energy_and_motion": "Sb 100%"}, {"frequency_cm-1": 105, "symmetry": "Eg", "allowed_in": "Raman", "gruneisen_parameter": 2.6, "slope_cm-1_per_GPa": 3.0, "kinetic_energy_and_motion": "Sb 100%"}, {"frequency_cm-1": 111, "symmetry": "Au", "allowed_in": "neither Raman nor infrared", "gruneisen_parameter": 0.5, "slope_cm-1_per_GPa": 0.6, "kinetic_energy_and_motion": "Sb 80%, Co 20%"}, {"frequency_cm-1": 113, "symmetry": "Tu", "allowed_in": "infrared", "gruneisen_parameter": 1.8, "slope_cm-1_per_GPa": 2.3, "kinetic_energy_and_motion": "Sb 93%"}, {"frequency_cm-1": 122, "symmetry": "Tu", "allowed_in": "infrared", "gruneisen_parameter": 1.4, "slope_cm-1_per_GPa": 1.9, "kinetic_energy_and_motion": "Sb 90%"}, {"frequency_cm-1": 125, "symmetry": "Eu", "allowed_in": "neither Raman nor infrared", "gruneisen_parameter": 0.8, "slope_cm-1_per_GPa": 1.2, "kinetic_energy_and_motion": "Sb 80%, Co 20%"}, {"frequency_cm-1": 141, "symmetry": "Tg", "allowed_in": "Raman", "gruneisen_parameter": 1.9, "slope_cm-1_per_GPa": 2.9, "kinetic_energy_and_motion": "Sb 100%"}, {"frequency_cm-1": 142, "symmetry": "Ag", "allowed_in": "Raman", "gruneisen_parameter": 2.0, "slope_cm-1_per_GPa": 3.2, "kinetic_energy_and_motion": "Sb 100%"}, {"frequency_cm-1": 164, "symmetry": "Tu", "allowed_in": "infrared", "gruneisen_parameter": 1.5, "slope_cm-1_per_GPa": 2.7, "kinetic_energy_and_motion": "Sb 90%"}, {"frequency_cm-1": 167, "symmetry": "Ag", "allowed_in": "Raman", "gruneisen_parameter": 1.6, "slope_cm-1_per_GPa": 3.0, "kinetic_energy_and_motion": "Sb 100%"}, {"frequency_cm-1": 167, "symmetry": "Tg", "allowed_in": "Raman", "gruneisen_parameter": 1.8, "slope_cm-1_per_GPa": 3.3, "kinetic_energy_and_motion": "Sb 100%"}, {"frequency_cm-1": 168, "symmetry": "Eg", "allowed_in": "Raman", "gruneisen_parameter": 1.8, "slope_cm-1_per_GPa": 3.3, "kinetic_energy_and_motion": "Sb 100%"}, {"frequency_cm-1": 225, "symmetry": "Tu", "allowed_in": "infrared", "gruneisen_parameter": 1.87, "slope_cm-1_per_GPa": 4.6, "kinetic_energy_and_motion": "Co 84%, Sb 16%; stretches Co–Sb"}, {"frequency_cm-1": 234, "symmetry": "Au", "allowed_in": "neither Raman nor infrared", "gruneisen_parameter": 1.95, "slope_cm-1_per_GPa": 5.0, "kinetic_energy_and_motion": "Co 80%, Sb 20%; stretches Co–Sb"}, {"frequency_cm-1": 236, "symmetry": "Tu", "allowed_in": "infrared", "gruneisen_parameter": 1.88, "slope_cm-1_per_GPa": 4.9, "kinetic_energy_and_motion": "Co 92%; stretches Co–Sb"}, {"frequency_cm-1": 244, "symmetry": "Eu", "allowed_in": "neither Raman nor infrared", "gruneisen_parameter": 2.08, "slope_cm-1_per_GPa": 5.6, "kinetic_energy_and_motion": "Co 80%, Sb 20%; stretches Co–Sb"}, {"frequency_cm-1": 251, "symmetry": "Tu", "allowed_in": "infrared", "gruneisen_parameter": 1.93, "slope_cm-1_per_GPa": 5.3, "kinetic_energy_and_motion": "Co 85%; stretches Co–Sb"}], "bulk_modulus_GPa": 91}, "ground_state": {"method": "r²SCAN", "program": "dft", "energy_above_hull_meV_per_atom": 86, "magnetic_order": "none"}, "notes_on_the_results": {"notes": ["If it's really a metal, free electrons largely hide the infrared lines.", "Its harmonic spectrum, by frozen waves, has a mode of 36i cm⁻¹ at N, so the crystal may distort at 0 K, and all of this is for the undistorted structure."]}, "run_times": {"this_property": ["r²SCAN relaxation in a fixed cell, 3 runs (17 atoms, 256 k-points, 3 steps): 15 to 18 s each on 16 vCPUs (AMD EPYC), summing to 50 s.", "r²SCAN DFPT Γ-point phonons with their ground state, 3 runs (17 atoms, 256 k-points): 44 to 57 min each on 16 vCPUs (AMD EPYC), summing to 2.6 h.", "Together these used 42 vCPU-hours."]}}